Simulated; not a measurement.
{"formula": "La2WO6", "space_group": "P2/c", "property": "relaxed structure and formation energy", "method": {"name": "r²SCAN", "program": "dft", "known_error": "On oxides and halides in our tests, it missed measured formation enthalpies by 0.07 eV per atom and volumes by 1% on average. Its competing phases and elements may have used any of our builds. Put on one zero, their energies agreed within 0.13 meV per atom in nine of ten, but about one magnetic run in fifty ended in another state."}, "notes": ["The values with spin–orbit coupling rest on a further run, with no atom moved. All the others leave it out.", "The hull is built from a list of measured and predicted phases of these elements, in the same method. Most of those were relaxed by a learned potential and then loosely by DFT, which in a few left the potential's cell as it was.", "In our tests the cohesive energies of 22 transition metals missed by 0.4 eV per atom on average, and a compound carries its elements' errors in proportion.", "A label such as La1 counts that element's sites, in the structure's order.", "The formation energy is relative to double hcp La, bcc W and O₂ molecules.", "In a wide-gap oxide of Ti, V, Nb, Ta, Mo or W, the gap in r²SCAN is typically 0 to 15% below the measured edge of absorption, by our tests."], "structure": {"cell": {"a": 7.903, "b": 5.603, "c": 11.913, "beta": 102.71}, "sites": [["La", "2e", 0, 0.184, 0.25], ["La", "2f", 0.5, 0.2341, 0.25], ["La", "4g", 0.3037, 0.2946, 0.9248], ["W", "4g", 0.2219, 0.2531, 0.6125], ["O", "4g", -0.0019, 0.1392, 0.8912], ["O", "4g", 0.1441, 0.3511, 0.4614], ["O", "4g", 0.2068, 0.5008, 0.2227], ["O", "4g", 0.2764, 0.0419, 0.7631], ["O", "4g", 0.3613, -0.0094, 0.072], ["O", "4g", 0.4322, 0.468, 0.6035]], "relaxed_in": "r²SCAN", "before_relaxation": {"source": "a calculated one from the Materials Project", "space_group": "P2/c", "cell": {"a": 8.024, "b": 5.652, "c": 11.998, "beta": 103.45}, "sites": [["La", "2e", 0, 0.1846, 0.25], ["La", "2f", 0.5, 0.238, 0.25], ["La", "4g", 0.297, 0.3041, 0.9235], ["W", "4g", 0.2221, 0.2478, 0.6137], ["O", "4g", 0.0012, 0.1368, 0.8887], ["O", "4g", 0.1377, 0.3489, 0.4596], ["O", "4g", 0.2079, 0.4967, 0.2238], ["O", "4g", 0.2806, 0.0423, 0.7652], ["O", "4g", 0.3509, 0.009, 0.0703], ["O", "4g", 0.4314, 0.4561, 0.6032]]}}, "values": {"formation_energy_eV_per_atom": -3.255, "energy_above_hull_meV_per_atom": 19, "cohesive_energy_eV_per_atom": 6.91, "band_gap_eV": 3.64, "gap_is_direct": false, "least_direct_gap_eV": 3.67, "density_g_per_cm3": 7.2, "volume_Å3_per_atom": 14.29, "magnetic_order": "none", "formation_energy_with_spin_orbit_eV_per_atom": -3.249, "band_gap_with_spin_orbit_eV": 3.59, "least_direct_gap_with_spin_orbit_eV": 3.62, "dimensions_of_bonding": 3, "is_polar": false, "nearest_neighbours_Å": {"W–O": 1.84, "La–O": 2.36}, "neighbours": {"La1": "8 O at 2.47 to 2.69 Å", "La2": "8 O at 2.38 to 2.72 Å", "La3": "7 O at 2.36 to 2.62 Å [1 more O at 3.09 Å]", "W": "6 O at 1.84 to 2.11 Å", "O1, O2 and O5": "1 W at 1.84 to 1.88 Å and 2 La at 2.41 to 2.69 Å", "O3, O4 and O6": "1 W at 1.93 to 2.11 Å and 3 La at 2.36 to 2.72 Å"}, "shortest_distances_of_other_pairs_Å": {"La–W": 3.53, "La–La": 3.86}, "lowest_mixture_of_other_formulas": [{"formula": "La2W2O9", "space_group": "P2_1/c", "share_of_atoms": 0.578, "formation_energy_eV_per_atom": -3.036, "structure_is_by_analogy": true}, {"formula": "La6WO12", "space_group": "R-3", "share_of_atoms": 0.422, "formation_energy_eV_per_atom": -3.503, "structure_is_from": "the Materials Project"}], "energy_above_that_mixture_meV_per_atom": -22}, "measured": ["Measured on La2WO6 (phase not stated): formation enthalpy -2807 kJ/mol.", "Measured on La2WO6 (Pmn21): volume 15.04 Å³/atom (298 K, diffraction)."], "notes_on_the_results": {"notes": ["DFT reaches this structure both by itself and after a learned potential has taken the relaxation's first steps. No distortion of lower symmetry was looked for, except any that an order of spins or orbitals brings, so the crystal may be unstable against one.", "Through its 8 O, La1 shares edges with 6 La and 2 W, and corners with 4 W. Through its 8 O, La2 shares edges with 6 La and 4 W, and corners with 2 La. Through its 7 O, La3 shares edges with 5 La and 2 W, and corners with 1 La and 3 W. Through its 6 O, W shares edges with 5 La, and corners with 5 La.", "The crystal lies 19 meV per atom above another structure of this formula, one from the Materials Project in space group P2_12_12_1. That structure has a formation energy of −3.274 eV per atom and 14.9 Å³ per atom, and is listed with 36 atoms in its primitive cell. On its own mesh of k-points, that structure's gap is 3.8 eV in r²SCAN.", "The La₂W₂O₉ in the mixture lies 4 meV per atom below a measured form, which is in space group P-1 (COD 1507758).", "No moments survive from a start with parallel spins.", "The band gap is indirect, from Γ to a point near k = (0.4, 0, −0.6). The least direct gap lies at a point near k = (0.25, 0, 0.33). Here k is in the reciprocal axes of the conventional cell."]}, "run_times": {"relaxation_and_ground_state": ["The learned potential PET-MAD, first guess at the structure, which DFT may not use (36 atoms): 28 s on 4 vCPUs (AMD EPYC).", "r²SCAN single point, 3 runs (36 atoms): from 11 s (18 k-points, spin-polarised) to 22 s (80 k-points) on 16 vCPUs (AMD EPYC), summing to 45 s.", "r²SCAN single point (36 atoms, 12 k-points): 19 s on 4 vCPUs (AMD EPYC).", "r²SCAN relaxation, 2 runs (36 atoms): 12 s (12 k-points, 6 steps) and 13 s (18 k-points, 5 steps) on 16 vCPUs (AMD EPYC).", "r²SCAN single point with band energies, 3 runs (36 atoms, 18 k-points): from 9 s (bands at 10 k-points) to 29 s (bands at 73 k-points) on 16 vCPUs (AMD EPYC), summing to 55 s.", "r²SCAN+SOC single point with band energies (36 atoms, 12 k-points, bands at 15 k-points): 45 s on 16 vCPUs (AMD EPYC).", "Together these used 48 vCPU-minutes."]}}